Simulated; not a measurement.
{"formula": "RbLiAc2S4", "space_group": "Cmcm", "property": "effective masses", "method": {"name": "r²SCAN+rVV10 without spin–orbit coupling or phonons, as the bare bands' conductivity masses, averaged over each edge's carriers at 300 K", "program": "The DFT code and BoltzTraP2 26.3.1", "known_error": "In our tests against HSE06 with spin–orbit coupling, r²SCAN's mean masses were 8% off for the electrons of 12 semiconductors and 13% off for the holes of nine, which were mostly too light."}, "notes": ["A carrier's mass is the harmonic mean over directions.", "The distance to the next band is the least at one k-point, among the states within 0.1 eV of the edge.", "Coordinates of k are in the reciprocal axes of the conventional cell.", "The remaining notes are on the crystal's structure and ground state.", "The gap in r²SCAN+rVV10 is typically 20 to 30% too narrow, by our tests."], "structure": {"cell": {"a": 4.367, "b": 14.518, "c": 14.778}, "sites": [["Rb", "4c", 0, 0.1058, 0.25], ["Li", "4c", 0, 0.8329, 0.25], ["Ac", "8f", 0, 0.3665, 0.06], ["S", "4a", 0, 0, 0], ["S", "4c", 0, 0.4214, 0.25], ["S", "8f", 0, 0.2603, 0.6127]], "relaxed_in": "r²SCAN+rVV10", "starting_structure": "a calculated one from the Alexandria database"}, "values": {"electron_mass_mₑ": 0.67, "electron_masses_by_direction_mₑ": {"along a": 0.38, "along b": 0.76, "along c": 2.0}, "electron_density_of_states_mass_mₑ": 0.81, "effective_density_of_conduction_states_at_300_K_per_cm3": 1.8e+19, "conduction_bottom_at": "zone-boundary point k = (0, 1, 0)", "distance_to_the_next_conduction_band_eV": 0.0, "hole_mass_mₑ": 2.3, "hole_masses_by_direction_mₑ": {"along c": 1.1, "along a": 4.0, "along b": 7.9}, "hole_density_of_states_mass_mₑ": 4.4, "effective_density_of_valence_states_at_300_K_per_cm3": 2.3e+20, "valence_top_at": "near k = (0, 1, 0.33)", "distance_to_the_next_valence_band_eV": 0.0}, "ground_state": {"method": "r²SCAN+rVV10", "program": "dft", "energy_above_hull_meV_per_atom": 26, "magnetic_order": "none"}, "run_times": {"this_property": ["r²SCAN+rVV10 single point with band energies, 6 runs (16 atoms, 24 k-points): from 22 s (bands at 40 k-points) to 3.8 min (bands at 320 k-points) on 16 vCPUs (Intel Xeon), summing to 8.9 min.", "BoltzTraP2, band interpolation and Boltzmann transport (16 atoms, 10 bands, 675 irreducible k-points): 25 s on 4 vCPUs (AMD EPYC).", "Together these used 2.4 vCPU-hours."]}}